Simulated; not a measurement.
{"formula": "K2S2O7", "space_group": "C2/c", "property": "electric field gradients and quadrupole couplings", "method": {"name": "r²SCAN", "program": "dft", "known_error": "In our tests on 74 crystals, 83 quadrupole couplings of various elements lay typically 10% from the measured ones, and within 25% four times in five, though small ones can be far off."}, "notes": ["The gradients are for atoms at rest. Vzz is the tensor's principal value of largest size. A coupling is the size of eQVzz/h, for the isotope's tabulated quadrupole moment Q (Stone, IAEA, INDC(NDS)-0833, 2021). A site's number counts its element's sites in the structure's order.", "The remaining notes are on the crystal's structure and ground state.", "The gap in r²SCAN is typically 20 to 30% too narrow, by our tests."], "caution": "Some of these results are doubtful; see the notes after them.", "values": {"sites": {"K": {"Vzz_1e21_V_per_m2": 1.3, "asymmetry": 0.87, "Vzz_axis": "at 67° to its shortest bond (to O)", "isotope": "39K", "quadrupole_coupling_size_MHz": 1.89, "highest_NQR_line_MHz": 1.06}, "S": {"Vzz_1e21_V_per_m2": 7.91, "asymmetry": 0.11, "isotope": "33S", "quadrupole_coupling_size_MHz": 13.3, "highest_NQR_line_MHz": 6.65}, "O1": {"Vzz_1e21_V_per_m2": 17.1, "asymmetry": 0.79, "isotope": "17O", "quadrupole_coupling_size_MHz": 10.6, "highest_NQR_line_MHz": 2.89}, "O2": {"Vzz_1e21_V_per_m2": 13.0, "asymmetry": 0.21, "isotope": "17O", "quadrupole_coupling_size_MHz": 8.03, "highest_NQR_line_MHz": 2.39}, "O3": {"Vzz_1e21_V_per_m2": 12.9, "asymmetry": 0.18, "isotope": "17O", "quadrupole_coupling_size_MHz": 7.97, "highest_NQR_line_MHz": 2.37}, "O4": {"Vzz_1e21_V_per_m2": 12.7, "asymmetry": 0.26, "isotope": "17O", "quadrupole_coupling_size_MHz": 7.89, "highest_NQR_line_MHz": 2.34}}}, "structure": {"cell": {"a": 12.313, "b": 7.302, "c": 7.287, "beta": 93.51}, "sites": [["K", "8f", 0.1469, 0.1479, 0.3567], ["S", "8f", 0.1026, 0.3188, 0.8608], ["O", "4e", 0, 0.5757, 0.25], ["O", "8f", 0.0568, 0.2108, 0.0045], ["O", "8f", 0.1525, 0.2056, 0.725], ["O", "8f", 0.1681, 0.473, 0.9238]], "relaxed_in": "r²SCAN", "starting_structure": "a calculated one from the Materials Project"}, "ground_state": {"method": "r²SCAN", "program": "dft", "energy_above_hull_meV_per_atom": 0, "magnetic_order": "none"}, "notes_on_the_results": {"notes": ["Where the asymmetry is near 1, Vzz's sign and axis say little."]}, "run_times": {"this_property": ["r²SCAN single point with electric field gradients (22 atoms, 135 k-points): 8 s on 16 vCPUs (AMD EPYC)."]}}